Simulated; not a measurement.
{"formula": "Mo2Cr4Zn3C3", "space_group": "C2/c", "property": "Bader charges", "method": {"name": "r²SCAN, with Bader's analysis of the density", "program": "our DFT code", "known_error": "In our tests on over 100 crystals, our DFT code's and VASP's mean charges of an element differed by 0.01 e in the median, and by about 0.3 e at most, in perchlorates, where our DFT code's match a calculation with all the electrons."}, "notes": ["A Bader charge is not an oxidation state: in a salt it's usually smaller, and in an alloy it also counts how the atoms share the space.", "Our own script averages the atoms' charges, and gives any maximum of the density on a bond between two like atoms of a non-metal or metalloid to those atoms.", "Electrons between the atoms, as in an electride, count as an atom's unless the density has a maximum there.", "The remaining notes are on the crystal's structure and ground state.", "r²SCAN puts the magnetic metals Cr, Fe and Co too low in energy beside many of their compounds, so one that has been made can seem unstable, most of all where that element is among its competing phases.", "r²SCAN can give a metal moments that are too large, or that the real one lacks, and can choose the wrong order."], "structure": {"cell": {"a": 8.755, "b": 5.075, "c": 13.053, "beta": 102.94}, "sites": [["Mo", "8f", 0.0495, 0.0859, 0.9003], ["Cr", "8f", 0.1089, 0.4124, 0.0797], ["Cr", "8f", 0.2236, 0.4173, 0.4205], ["Zn", "4e", 0, 0.4871, 0.25], ["Zn", "8f", 0.2177, 0.1347, 0.2502], ["C", "4c", 0.25, 0.25, 0], ["C", "8f", 0.0833, 0.2468, 0.4995]], "relaxed_in": "r²SCAN", "starting_structure": "a calculated one from the Open Quantum Materials Database"}, "values": {"mean_charges_e": {"Mo": 0.92, "Cr": 0.91, "Zn": -0.3, "C": -1.53}, "mean_basin_volumes_Å3": {"Mo": 14.9, "Cr": 9.7, "Zn": 14.9, "C": 9.4}}, "ground_state": {"method": "r²SCAN", "program": "our DFT code", "energy_above_hull_meV_per_atom": 88, "magnetic_order": "antiferromagnetic"}, "run_times": {"this_property": ["Our DFT code, r²SCAN single point with Bader charges (48 atoms, 150 k-points, spin-polarised): 4.5 min on 16 vCPUs (Intel Xeon)."]}}